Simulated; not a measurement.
{"material": "amorphous Cu₅₉Zr₄₁", "family": "amorphous metals", "design": {"base": "Zr", "second": "Cu", "second_percent": 59, "third": null, "third_percent": 0, "fourth": null, "fourth_percent": 0}, "nominal_atomic_percent": {"Cu": 59.0, "Zr": 41.0}, "method": "One cell of this glass, which learned potentials quenched from the melt and DFT then relaxed. One cell's values scatter about the glass's. So fast a quench leaves more disorder than a real glass has, and the composition may really crystallise or unmix. VASP then calculated the cells in r²SCAN at one k-point, without spin. A cell counts as relaxed if no force is over 0.15 eV/Å. For the moduli, our DFT code relaxed the atoms of this cell further, to a tolerance of 0.01 eV/Å, in r²SCAN at one k-point, at VASP's volume and with spin treated as in VASP. No atom moved by more than 0.05 Å. Our DFT code then relaxed the atoms again under each of six strains, at ±1%. A cell gives no moduli if an atom then moves by over 0.15 Å. One k-point is coarse for a metal, so a finer mesh could move the moduli either way. The moduli are Voigt's averages, an upper bound. Neighbours are counted within the mean of their solid-angle shells, and their means are over the atoms. The mean bond length averages each kind of bond's median. The formation energy is from the elements' crystals and molecules, whose runs had their own cutoff and k-meshes, with no correction.", "check_against_measurements": {"summary": "Against measurements on amorphous metals, this method's mean error, and its root-mean-square error in a change, were: density 3% high and 9% (31 cases); Young's modulus 9% low and 17% (58 cases, and 2 with no value). Over amorphous materials of all sorts, they were 1% high and 2% for 50 bond lengths, and 1% high and 13% for 53 coordination numbers. No formation energy or thermal conductivity was compared. Magnetisations were compared almost only for alloys rich in Fe, Co and Ni. The spins start parallel, so a dilute alloy can keep a moment here and really be no ferromagnet, as Co₄₅Y₅₅ did, with 0.12 T. Moduli for which DFT relaxed the atoms under strain, as here, weren't compared with measurements. In those that were, a learned potential proposed how the atoms shift, which relaxes them less fully, and so gives stiffer values. So this record's method is probably further below measured moduli, on average, than that comparison shows.", "properties": {"density": {"bar": "missed, with an error in a change of 9%, against a bar of 5.5% and 80% for predicting no change", "least_change_taken_as_resolved": "10%"}, "Young's modulus": {"bar": "unchecked", "least_change_taken_as_resolved": "22%"}}}, "atoms_in_the_cell": {"Cu": 58, "Zr": 40}, "density_g_per_cm3": 7.615, "youngs_modulus_gpa": 67.413, "mean_coordination": 11.918, "mean_bond_length_angstrom": 2.831, "formation_energy_ev_per_atom": -0.047, "bulk_modulus_gpa": 121.868, "shear_modulus_gpa": 23.943, "failures": [], "structure_from_the_learned_potential": {"cubic_cell_side_angstrom": 11.699, "positions_angstrom": {"Cu": [[10.976, 1.527, 3.333], [4.845, 6.918, 0.63], [6.642, 0.427, 4.268], [1.6, 9.806, 1.183], [10.651, 5.178, 1.194], [5.211, 4.298, 0.385], [6.213, 5.626, 6.223], [3.124, 9.464, 5.103], [10.26, 4.108, 7.724], [7.34, 2.273, 10.82], [10.3, 0.0, 6.937], [4.449, 1.328, 4.244], [1.072, 7.021, 9.866], [0.058, 11.4, 8.862], [2.615, 0.639, 8.9], [4.827, 8.176, 9.987], [3.878, 5.923, 6.814], [8.789, 7.949, 9.231], [9.003, 4.37, 5.719], [6.256, 8.115, 2.527], [3.096, 5.534, 1.486], [4.218, 5.465, 4.367], [8.45, 0.012, 11.349], [11.095, 8.906, 9.331], [9.149, 9.141, 11.455], [1.907, 4.877, 3.646], [1.961, 2.145, 3.869], [4.742, 4.016, 8.055], [1.208, 5.557, 0.039], [8.803, 0.444, 2.962], [0.489, 0.842, 5.272], [2.47, 3.211, 9.06], [0.52, 0.376, 1.49], [2.529, 7.713, 0.066], [5.36, 10.441, 5.99], [10.542, 10.855, 4.616], [0.933, 9.359, 3.754], [10.517, 8.233, 4.127], [10.055, 6.731, 11.048], [5.103, 10.191, 3.47], [11.578, 8.552, 11.649], [4.817, 0.371, 1.844], [7.056, 0.621, 9.07], [5.823, 6.314, 8.511], [0.683, 7.819, 7.613], [7.709, 11.19, 6.847], [2.67, 1.488, 1.334], [10.882, 5.786, 3.757], [6.346, 4.502, 10.024], [10.953, 11.011, 11.17], [10.781, 6.187, 6.169], [6.904, 9.73, 10.399], [2.747, 3.524, 11.588], [8.394, 6.277, 7.395], [3.414, 0.119, 11.264], [8.708, 5.201, 9.518], [5.999, 0.184, 11.366], [10.62, 6.467, 8.611]], "Zr": [[0.482, 2.042, 7.66], [1.87, 9.817, 10.075], [7.925, 9.792, 4.483], [9.921, 8.765, 6.674], [9.955, 1.865, 0.741], [6.813, 8.631, 7.545], [3.148, 3.424, 5.972], [8.986, 7.29, 1.897], [10.483, 10.13, 2.054], [8.286, 6.693, 4.792], [7.279, 10.287, 1.56], [8.925, 1.581, 5.416], [11.256, 4.203, 10.346], [4.516, 9.647, 0.5], [7.381, 3.615, 7.783], [6.85, 2.066, 1.913], [9.562, 1.916, 9.299], [1.619, 7.011, 5.2], [4.828, 10.761, 8.956], [0.617, 7.174, 2.071], [3.984, 3.337, 2.58], [8.221, 4.452, 0.287], [3.023, 0.242, 6.341], [1.304, 5.229, 7.766], [2.559, 11.291, 3.195], [9.139, 10.602, 9.045], [5.69, 1.329, 6.895], [6.329, 5.484, 2.514], [3.414, 8.279, 7.711], [0.878, 10.176, 6.521], [4.71, 2.235, 10.12], [11.667, 3.668, 5.195], [3.425, 7.916, 2.788], [9.097, 3.852, 3.074], [0.969, 1.468, 10.816], [0.713, 3.398, 1.787], [6.398, 3.455, 4.767], [7.077, 7.132, 11.042], [3.659, 5.641, 10.164], [5.275, 7.856, 5.046]]}}, "structure_relaxed_by_dft": {"cubic_cell_side_angstrom": 11.695, "positions_angstrom": {"Cu": [[10.99, 1.52, 3.333], [4.857, 6.877, 0.636], [6.665, 0.426, 4.275], [1.639, 9.834, 1.159], [10.665, 5.213, 1.188], [5.254, 4.242, 0.397], [6.144, 5.693, 6.252], [3.145, 9.417, 5.095], [10.284, 4.101, 7.72], [7.326, 2.368, 10.822], [10.348, 11.676, 6.945], [4.479, 1.284, 4.254], [0.986, 6.969, 9.949], [0.043, 11.399, 8.916], [2.591, 0.593, 8.923], [4.704, 8.193, 10.002], [3.788, 5.931, 6.744], [8.793, 7.976, 9.191], [8.958, 4.299, 5.801], [6.28, 8.137, 2.388], [3.164, 5.48, 1.552], [4.198, 5.431, 4.364], [8.408, 0.117, 11.254], [11.088, 8.914, 9.289], [9.135, 9.178, 11.419], [1.909, 4.888, 3.674], [1.944, 2.097, 3.867], [4.666, 4.042, 8.02], [1.32, 5.52, 0.104], [8.833, 0.482, 3.017], [0.481, 0.806, 5.283], [2.377, 3.252, 9.149], [0.541, 0.376, 1.543], [2.547, 7.706, 0.061], [5.305, 10.448, 5.931], [10.561, 10.817, 4.644], [0.922, 9.352, 3.764], [10.49, 8.209, 4.103], [9.992, 6.762, 11.038], [5.154, 10.182, 3.415], [11.527, 8.651, 11.619], [4.876, 0.362, 1.841], [7.065, 0.716, 9.053], [5.687, 6.349, 8.495], [0.766, 7.803, 7.694], [7.673, 11.182, 6.819], [2.709, 1.417, 1.35], [10.93, 5.796, 3.72], [6.334, 4.565, 10.023], [10.865, 11.072, 11.172], [10.742, 6.17, 6.15], [6.894, 9.739, 10.359], [2.815, 3.461, 11.638], [8.326, 6.227, 7.472], [3.437, 0.091, 11.247], [8.784, 5.063, 9.534], [5.983, 0.187, 11.329], [10.605, 6.468, 8.585]], "Zr": [[0.522, 2.033, 7.652], [1.912, 9.75, 10.045], [7.959, 9.778, 4.397], [9.883, 8.751, 6.652], [9.969, 1.917, 0.715], [6.786, 8.607, 7.452], [3.091, 3.366, 5.968], [8.909, 7.389, 1.88], [10.468, 10.18, 2.062], [8.324, 6.609, 4.823], [7.336, 10.382, 1.535], [8.954, 1.595, 5.509], [11.356, 4.215, 10.39], [4.548, 9.592, 0.57], [7.258, 3.591, 7.816], [6.901, 2.095, 1.98], [9.556, 2.012, 9.217], [1.543, 7.015, 5.222], [4.852, 10.755, 8.952], [0.587, 7.245, 1.999], [3.996, 3.275, 2.607], [8.226, 4.509, 0.35], [2.988, 0.309, 6.345], [1.256, 5.171, 7.708], [2.616, 11.252, 3.244], [9.115, 10.611, 9.002], [5.643, 1.306, 6.858], [6.321, 5.434, 2.574], [3.492, 8.362, 7.606], [0.92, 10.13, 6.572], [4.683, 2.213, 9.984], [11.628, 3.647, 5.146], [3.391, 7.814, 2.87], [9.162, 3.787, 3.126], [1.003, 1.437, 10.872], [0.748, 3.423, 1.809], [6.423, 3.505, 4.813], [7.019, 7.149, 10.927], [3.644, 5.606, 10.209], [5.406, 7.853, 4.878]]}}, "run_times": ["tight r²SCAN relaxation in our DFT code, 6 runs (98 to 102 atoms): 40 to 107 s each on 16 vCPUs (AMD EPYC, Intel Xeon).", "r²SCAN relaxations in our DFT code at a strain of each sign, 22 runs (98 to 102 atoms): 65 to 241 s each on 16 vCPUs (AMD EPYC, Intel Xeon)."]}